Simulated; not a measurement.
{"formula": "La3Si2", "space_group": "P4/mbm", "property": "an error bar on a formation energy", "method": {"name": "BEEF-vdW's ensemble, starting from the crystal as relaxed in r²SCAN", "program": "VASP 6.6.1", "settings": {"compare": "elements"}, "run_in": "BEEF-vdW", "as_run": ["Energies in BEEF-vdW, by VASP. Each spread is one standard deviation over its ensemble of functionals, with the structures and densities held.", "The crystal was relaxed again in BEEF-vdW, from its ground state's magnetic order, and its volume fell by 1.1% and it lost its moments."], "by_quantity": ["formation energy: BEEF-vdW, with its ensemble's spread"], "in_general": "The crystal, its elements and competing phases are relaxed in BEEF-vdW, which has an ensemble of variants (Wellendorff et al., 2012). All variants are GGAs with the same dispersion, so their spread misses shared errors. Of our 124 nonmagnetic compounds, 65% had a measured enthalpy within one spread. BEEF-vdW's formation enthalpies averaged 0.18 eV per atom too shallow for insulators, 0.12 for carbides, nitrides and borides, and about right for intermetallics. VASP gives the energies, their parts, forces and stresses, and ASE makes the ensemble's members from the parts. Our own scripts step the structures to their minima, take differences between phases, and work out the members' spread and shares."}, "notes": ["Energies in BEEF-vdW, by VASP. Each spread is one standard deviation over its ensemble of functionals, with the structures and densities held.", "It wasn't set against any competing phase.", "All the ensemble's functionals are GGAs, so its spread leaves out what a U or exact exchange would do to d or f electrons with moments. Our 124 test compounds had no moments."], "values": {"formation_energy_in_BEEF-vdW_in_eV_per_atom": -0.623, "spread_of_the_formation_energy_over_BEEF-vdW's_ensemble_in_eV_per_atom": 0.102}, "structure": {"cell": {"a": 7.954, "c": 4.471}, "sites": [["La", "2a", 0, 0, 0], ["La", "4h", 0.1763, 0.6763, 0.5], ["Si", "4g", 0.3915, 0.8915, 0]], "relaxed_in": "r²SCAN", "starting_structure": "a calculated one from the Materials Project"}, "notes_on_the_results": {"notes": ["The crystal was relaxed again in BEEF-vdW, from its ground state's magnetic order, and its volume fell by 1.1% and it lost its moments.", "Formation energy: −0.623 eV per atom, with a spread of 0.102, from double hcp La (space group P6_3/mmc) and Si (space group Fd-3m)."], "on_the_method": {"uncertainty_of_the_calculation": {"formation energy": "0.1 eV per atom"}}}, "run_times": {"this_calculation": ["VASP, BEEF-vdW single point, 4 runs (10 atoms): from 75 s (16 k-points, spin-polarised, light settings) to 3.9 min (160 k-points, spin-polarised) on 16 vCPUs, summing to 10 min.", "The learned potential PET-OMat, finite-difference Hessian to precondition DFT's relaxation (10 atoms): 9 s on 4 vCPUs (AMD EPYC).", "VASP, BEEF-vdW relaxation (10 atoms, 72 k-points, 5 steps): 3.6 min on 16 vCPUs (AMD EPYC).", "VASP, BEEF-vdW single point with its error ensemble, 3 runs: from 25 s (2 atoms, 8×8×8 k-mesh) to 2.0 min (10 atoms, 160 k-points) on 16 vCPUs, summing to 4.5 min.", "Together these used 4.8 vCPU-hours."]}}